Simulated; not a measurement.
{"formula": "RbBaTaS4", "space_group": "Pnma", "property": "band gap under pressure", "method": {"name": "r²SCAN+rVV10, from cells of slightly less and more volume with the shape and atoms relaxed, at 0 K", "program": "dft", "known_error": "In our tests of r²SCAN on nine mostly stiff crystals without moments, the gap's dE/d ln V was on average 1.0 eV from the measured one and its dE/dP 7 meV per GPa, though a soft crystal's error per GPa can be many times that."}, "notes": ["The slopes leave out spin–orbit coupling, which can change them.", "The remaining notes are on the crystal's structure and ground state.", "The gap in r²SCAN+rVV10 is typically 20 to 30% too narrow, by our tests."], "caution": "Some of these results are doubtful; see the notes after them.", "structure": {"cell": {"a": 9.342, "b": 7.019, "c": 12.456}, "sites": [["Rb", "4c", 0.1358, 0.25, 0.0897], ["Ba", "4c", 0.4792, 0.25, 0.8245], ["Ta", "4c", 0.2306, 0.25, 0.4211], ["S", "4c", 0.3065, 0.25, 0.5941], ["S", "4c", 0.4878, 0.25, 0.0863], ["S", "8d", 0.1826, 0.0099, 0.8375]], "relaxed_in": "r²SCAN+rVV10", "starting_structure": "a calculated one from the Materials Project"}, "values": {"gap_slope_with_pressure_meV_per_GPa": -40.8, "gap_slope_with_log_volume_eV": 1.21, "least_direct_gap_slope_with_log_volume_eV": 0.96, "hydrostatic_bulk_modulus_GPa": 29.7}, "ground_state": {"method": "r²SCAN+rVV10", "program": "dft", "energy_above_hull_meV_per_atom": 0, "band_gap_eV": 2.77, "band_gap_with_spin_orbit_eV": 2.76, "magnetic_order": "none"}, "notes_on_the_results": {"notes": ["With 2% less and more volume (steps of 0.02 in ln V), and the shape and atoms relaxed, the pressure changes by +0.62 and −0.56 GPa, which is a bulk modulus of 29.7 GPa. Each 1% of volume changes a by 0.25%, b by 0.40% and c by 0.35%.", "The r²SCAN+rVV10 gap changes by −24 meV when squeezed and by +24 meV when stretched, so dE/d ln V is 1.21 eV and dE/dP is −40.8 meV per GPa.", "The least direct gap changes by −19 meV when squeezed and by +19 meV when stretched, so its dE/d ln V is 0.96 eV and its dE/dP is −32.5 meV per GPa.", "A slope of under 1 eV in the volume is within the method's error, so even its sign is unsure."]}, "run_times": {"this_property": ["r²SCAN+rVV10 relaxation in a fixed cell, 6 runs (28 atoms, 48 k-points): from 23 s (3 steps) to 48 s (6 steps) on 16 vCPUs (AMD EPYC), summing to 3.4 min.", "r²SCAN+rVV10 single point with band energies, 3 runs (28 atoms, 12 k-points): from 13 s (bands at 21 k-points) to 22 s (bands at 34 k-points) on 16 vCPUs (AMD EPYC), summing to 48 s.", "Together these used 67 vCPU-minutes."]}}